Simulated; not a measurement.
{"formula": "BaYb(CN2)Cl2", "space_group": "Cm", "property": "effective masses", "method": {"name": "r²SCAN without spin–orbit coupling or phonons, as the bare bands' conductivity masses, averaged over each edge's carriers at 300 K", "program": "The DFT code and BoltzTraP2 26.3.1"}, "notes": ["A carrier's mass is the harmonic mean over directions.", "The distance to the next band is the least at one k-point, among the states within 0.1 eV of the edge.", "A density-of-states mass gives the effective density of states at 300 K, and can lie under the conductivity mass where a band isn't parabolic.", "Spin–orbit coupling on its heavy atoms can change the masses markedly.", "Values are capped at 50 mₑ. A heavier mass is only rough, and the interpolation's noise can make it far too light.", "r²SCAN puts ytterbium's filled 4f states too high, so the holes here may be theirs where a real crystal's aren't.", "Coordinates of k are in the reciprocal axes of the conventional cell.", "The remaining notes are on the crystal's structure and ground state.", "r²SCAN binds trivalent Yb too weakly, by about 0.6 eV for each Yb atom beyond its usual error, and divalent YbCl₂ by 0.4, in our tests against measurement.", "r²SCAN puts ytterbium's filled 4f states too high, so the real gap may be much wider than r²SCAN's.", "With spin–orbit coupling a gap in r²SCAN is usually too narrow, so it needn't be nearer the real one than the gap without."], "caution": "Some of these results are doubtful; see the notes after them.", "structure": {"cell": {"a": 9.657, "b": 4.237, "c": 7.375, "beta": 97.91}, "sites": [["Ba", "2a", 0, 0, 0], ["Yb", "2a", 0.3644, 0, 0.5432], ["C", "2a", 0.677, 0, 0.7411], ["N", "2a", 0.5612, 0, 0.7926], ["N", "2a", 0.7928, 0, 0.6886], ["Cl", "2a", 0.0511, 0, 0.4354], ["Cl", "2a", 0.3118, 0, 0.1528]], "relaxed_in": "r²SCAN", "starting_structure": "a calculated one from the Open Quantum Materials Database"}, "values": {"electron_mass_mₑ": 0.75, "electron_masses_by_direction_mₑ": {"along b": 0.56, "at 18° from [101]": 0.75, "at 3° from [10−1]": 1.1}, "electron_density_of_states_mass_mₑ": 0.84, "effective_density_of_conduction_states_at_300_K_per_cm3": 1.9e+19, "conduction_bottom_at": "Γ", "distance_to_the_next_conduction_band_eV": 0.28, "hole_mass_mₑ": "over 50", "hole_masses_by_direction_mₑ": {"along a": "over 50", "along b": "over 50", "normal to the ab plane": "over 50"}, "hole_density_of_states_mass_mₑ": 45, "effective_density_of_valence_states_at_300_K_per_cm3": 7.5e+21, "valence_top_at": "zone-boundary point k = (1, 0, 0)", "distance_to_the_next_valence_band_eV": 0.01}, "ground_state": {"method": "r²SCAN", "program": "dft", "energy_above_hull_meV_per_atom": 84, "magnetic_order": "none"}, "notes_on_the_results": {"notes": ["Holes, whose edge lies at the zone-boundary point k = (1, 0, 0): 70 mₑ along a, 170 along b and 2300 normal to the ab plane, with a harmonic mean of 150. Their density-of-states mass, with all bands and valleys, is 44.7 mₑ. At the edge's own wavevector, the next band lies 0.05 eV lower. Among the states within 0.1 eV of the edge, that vertical distance falls to about 0.01 eV.", "The gap of these bands, 0.76 eV, is well under HSE06's, 2.77, so their edges may be other states than the real ones, or have other shapes."], "on_the_method": {"known_error": "We have no test on bands as narrow as its holes', whose masses depend strongly on the functional, and whose real carriers often hop as small polarons."}}, "run_times": {"this_property": ["r²SCAN single point with band energies, 2 runs (7 atoms, 180 k-points): 23 s (bands at 1 k-point) and 54 s (bands at 105 k-points) on 4 vCPUs (Intel Xeon).", "r²SCAN single point with band energies, 4 runs (7 atoms, 180 k-points): from 11 s (bands at 238 k-points) to 15 s (bands at 194 k-points) on 16 vCPUs, summing to 48 s.", "BoltzTraP2, band interpolation and Boltzmann transport (7 atoms, 9 bands, 505 irreducible k-points): 10 s on 4 vCPUs (Intel Xeon).", "Together these used 19 vCPU-minutes."]}}